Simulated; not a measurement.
{"material": "Hf0.5Zr0.5O2 with K on 6.25% of the cation sites and compensating vacancies on 4.69% of the O sites, stress-free", "series": ["Hf0.5Zr0.5O2 with 2 X on cation sites and 3 anion vacancies, in a cell of 32 formula units, stress-free: the element X changes", "Fluorite oxides with 2 K on cation sites and 3 anion vacancies, in a cell of 32 formula units, stress-free: the host changes"], "method": "Plane-wave PAW DFT in our DFT code, with static nuclei, in a neutral periodic cell of 32 formula units, Hf15Zr15K2O61. Structures were searched with the learned potential PET-MAD, which also proposed the steps, and relaxed on r²SCAN+rVV10's forces at the k-point (¼, ¼, ¼). Values in r²SCAN, PBEsol and LDA are each relaxed again in that functional, on its own lattice, and HSE06's are single points on the r²SCAN+rVV10 structures. Energies, gaps and charges are taken on four k-points that include Γ, after a search for lower electronic states, which also tries spin in the main method, and in the others if the gap is narrow. A gap is between the last filled and the first empty level there, a defect's included. The smooth cutoff is centred at 570 eV, or 510 eV in HSE06. The cell's edges are free and its angles held, but for the monoclinic phase's own. The polar phase's long axis is a, its polar and spacer layers alternate along b, and its polar axis is c. Space groups are those of the pure oxides. Each phase was tested for a plateau by relaxing its atoms further, towards 0.001 eV/Å, and then its cell if they moved, and any fall of over 0.5 meV per formula unit was kept. The cations are in one fixed quasi-random arrangement. Coordinations are Hoppe's effective ones, with their weighted bond lengths. PET-MAD tried each compensating vacancy or guest anion on each site in turn, separately in each stress-free phase. With several such vacancies that reaches only a few of their arrangements, so a phase's lowest one may lie several to tens of meV per formula unit under the one that is given. The search for the tetragonal phase leans against forms in which Hf and Zr lose their eighth bond, and of two searches for a sevenfold phase, one that keeps it whole is preferred to one that half collapses. Two cells' levels are lined up by the mean electrostatic potential at their O atoms. There is no vibrational, surface or interface energy.", "known_errors": ["The checks against measurements give mean differences, for r²SCAN+rVV10 unless another method is named. Our marks were set beforehand. A value's is in brackets, and changes between compositions or stresses have to be within 50% of their size, with 80% going the right way.", "The polar phase's lattice constants, against measured ones of HfO2 with Ce, Y or Zr and of ZrO2: 0.6% off on 16 values (mark 1%). This met our marks.", "The HSE06 gap, against a film of Hf0.5Zr0.5O2: 6% too high on 1 value (mark 10%). This met our marks.", "The tetragonal phase's energy over the monoclinic's at 0 K, against the heats of that change in hot HfO2 and ZrO2: 28% too high on 2 values (mark 30%); the change is 98% off. This missed our marks.", "Whether the dopants with which one lab found a high remanent polarisation (Y, La, Sr, Ba, Nd, Sm and Er) favour polar over monoclinic HfO2, at 6.25%, more than those with a low one (Al, Ga, In, Mg, Co and Ni): 42 of 42 pairs go the right way. This met our marks. The order within either group wasn't tested.", "Which way HfO2's phases move with more Y, Sr, Ba, Mg or Ce, against experiment: 5 of 6 go the right way. This met our marks. The wrong one is Mg's.", "Other dopants weren't checked, nor the effects of vacancies or strain.", "VASP's r²SCAN+rVV10 differs by 6% on 23 energies (of 36 meV per formula unit on average).", "In undoped crystals, on 33 energies (of 47 meV per formula unit on average), the differences from the RPA are 6% for r²SCAN+rVV10, 33% for r²SCAN, 13% for PBEsol, 35% for LDA and 50% for HSE06.", "A doped cell's stress-free phases are searched twice, the second time harder. So a lower form may remain.", "Another quasi-random arrangement of the dopants changed 84 energies between phases by 24% on average, and 28 meV per formula unit at most."], "doubts": ["Some of these results are doubtful; see the notes after them."], "energy_over_the_polar_phase_meV_per_formula_unit": {"monoclinic (P2₁/c)": {"r²SCAN+rVV10": -26.2, "r²SCAN": -41.3, "PBEsol": -41.4, "LDA": -29.6, "HSE06": -52.9, "methods_agree_on_the_sign": "yes"}, "antipolar orthorhombic (Pbca)": {"r²SCAN+rVV10": -27.6, "r²SCAN": -25.3, "PBEsol": -24.7, "LDA": -26.6, "HSE06": -23.4, "methods_agree_on_the_sign": "yes"}, "tetragonal (P4₂/nmc)": {"r²SCAN+rVV10": -53.6, "r²SCAN": -51.8, "PBEsol": -53.3, "LDA": -63.8, "HSE06": -56.8, "methods_agree_on_the_sign": "yes"}}, "lowest_of_these": {"r²SCAN+rVV10": "tetragonal", "r²SCAN": "tetragonal", "PBEsol": "tetragonal", "LDA": "tetragonal", "HSE06": "tetragonal"}, "r²SCAN+rVV10_over_the_polar_phase_in_two_other_quasi_random_arrangements_searched_once_meV_per_formula_unit": [{"monoclinic": -30.0, "antipolar": -62.1, "tetragonal": -71.4}, "no polar phase was found"], "changes": {"from": "Hf0.5Zr0.5O2, stress-free", "the monoclinic (P2₁/c) phase's energy over the polar phase's, in meV per formula unit": {"r²SCAN+rVV10": 12.7, "r²SCAN": 14.4, "PBEsol": 15.0, "LDA": 14.6, "HSE06": 12.7, "methods_agree_on_the_sign": "yes"}, "the antipolar orthorhombic (Pbca) phase's energy over the polar phase's, in meV per formula unit": {"r²SCAN+rVV10": -10.8, "r²SCAN": -12.3, "PBEsol": -10.7, "LDA": -10.7, "HSE06": -12.9, "methods_agree_on_the_sign": "yes"}, "the tetragonal (P4₂/nmc) phase's energy over the polar phase's, in meV per formula unit": {"r²SCAN+rVV10": -107.5, "r²SCAN": -108.2, "PBEsol": -103.8, "LDA": -103.0, "HSE06": -111.0, "methods_agree_on_the_sign": "yes"}, "the polar phase's gap, in eV": {"r²SCAN+rVV10": -0.68, "r²SCAN": -0.62, "PBEsol": -0.51, "LDA": -0.59, "HSE06": -0.67, "methods_agree_on_the_sign": "yes"}, "the polar phase's last filled and first empty levels, in eV": {"HSE06": [0.07, -0.6]}}, "phases": {"polar orthorhombic (Pca2₁)": {"search": "PET-MAD relaxed 419 starts, of which 206 kept this phase, and r²SCAN+rVV10 refined 8.", "r²SCAN+rVV10": {"a_b_c_A": [5.269, 5.027, 5.118], "volume_per_cation_site_A3": 33.89, "by_element": {"K": {"coordination": 6.3, "bond_A": 2.6, "bader_charge_e": 0.81}, "Hf": {"coordination": 6.6, "bond_A": 2.124, "bader_charge_e": 2.72}, "Zr": {"coordination": 6.3, "bond_A": 2.131, "bader_charge_e": 2.67}, "O": {"coordination": 3.2, "bond_A": 2.129, "bader_charge_e": -1.35}}, "mean_anion_shifts_from_fluorite_A": {"tetragonal_along_a": 0.337, "polar_along_c": 0.301, "antipolar_along_c": 0.29}, "rms_shift_from_the_pure_phase_A": 0.19}, "r²SCAN": {"a_b_c_A": [5.283, 5.04, 5.135]}, "PBEsol": {"a_b_c_A": [5.261, 5.022, 5.113]}, "LDA": {"a_b_c_A": [5.216, 4.982, 5.067]}, "gap_eV": {"r²SCAN+rVV10": 3.9, "r²SCAN": 3.96, "PBEsol": 3.52, "LDA": 3.46, "HSE06": 5.05}, "lowest_sites_found": [{"what": "anion vacancy", "bonded_sites": ["K", "Zr", "Zr"], "nearest_dopant_A": 2.1, "nearest_vacancy_A": 2.7}, {"what": "anion vacancy", "bonded_sites": ["Hf", "K", "Zr"], "nearest_dopant_A": 2.0, "nearest_vacancy_A": 2.7}, {"what": "anion vacancy", "bonded_sites": ["Hf", "K", "Zr"], "nearest_dopant_A": 2.0, "nearest_vacancy_A": 5.2}]}, "monoclinic (P2₁/c)": {"search": "PET-MAD relaxed 243 starts, of which 225 kept this phase, and r²SCAN+rVV10 refined 6.", "r²SCAN+rVV10": {"a_b_c_A": [5.304, 5.106, 5.224], "angles_deg": [90.0, 90.0, 98.6], "volume_per_cation_site_A3": 34.98, "by_element": {"K": {"coordination": 5.2, "bond_A": 2.544, "bader_charge_e": 0.82}, "Hf": {"coordination": 6.5, "bond_A": 2.118, "bader_charge_e": 2.71}, "Zr": {"coordination": 6.4, "bond_A": 2.13, "bader_charge_e": 2.67}, "O": {"coordination": 3.3, "bond_A": 2.127, "bader_charge_e": -1.35}}}, "r²SCAN": {"a_b_c_A": [5.334, 5.131, 5.226], "angles_deg": [90.0, 90.0, 98.8]}, "PBEsol": {"a_b_c_A": [5.308, 5.111, 5.213], "angles_deg": [90.0, 90.0, 98.9]}, "LDA": {"a_b_c_A": [5.254, 5.065, 5.176], "angles_deg": [90.0, 90.0, 98.9]}, "gap_eV": {"r²SCAN+rVV10": 4.06, "r²SCAN": 4.1, "PBEsol": 3.62, "LDA": 3.57, "HSE06": 5.18}, "last_filled_and_first_empty_levels'_shifts_from_the_polar_phase_eV": {"HSE06": [-0.04, 0.09]}, "lowest_sites_found": [{"what": "anion vacancy", "bonded_sites": ["Hf", "K", "Zr"], "nearest_dopant_A": 2.1, "nearest_vacancy_A": 4.7}, {"what": "anion vacancy", "bonded_sites": ["Hf", "K", "Zr"], "nearest_dopant_A": 2.0, "nearest_vacancy_A": 2.9}, {"what": "anion vacancy", "bonded_sites": ["Hf", "K", "Zr"], "nearest_dopant_A": 2.1, "nearest_vacancy_A": 2.9}]}, "antipolar orthorhombic (Pbca)": {"search": "PET-MAD relaxed 251 starts, of which 215 kept this phase, and r²SCAN+rVV10 refined 9.", "r²SCAN+rVV10": {"a_b_c_A": [5.258, 5.001, 5.13], "volume_per_cation_site_A3": 33.72, "by_element": {"K": {"coordination": 6.3, "bond_A": 2.59, "bader_charge_e": 0.81}, "Hf": {"coordination": 6.6, "bond_A": 2.122, "bader_charge_e": 2.72}, "Zr": {"coordination": 6.4, "bond_A": 2.136, "bader_charge_e": 2.67}, "O": {"coordination": 3.3, "bond_A": 2.129, "bader_charge_e": -1.35}}}, "r²SCAN": {"a_b_c_A": [5.268, 5.019, 5.145]}, "PBEsol": {"a_b_c_A": [5.251, 4.998, 5.123]}, "LDA": {"a_b_c_A": [5.21, 4.953, 5.078]}, "gap_eV": {"r²SCAN+rVV10": 4.05, "r²SCAN": 4.1, "PBEsol": 3.62, "LDA": 3.58, "HSE06": 5.18}, "last_filled_and_first_empty_levels'_shifts_from_the_polar_phase_eV": {"HSE06": [-0.05, 0.08]}, "lowest_sites_found": [{"what": "anion vacancy", "bonded_sites": ["K", "Zr", "Zr"], "nearest_dopant_A": 2.1, "nearest_vacancy_A": 2.7}, {"what": "anion vacancy", "bonded_sites": ["Hf", "K", "Zr"], "nearest_dopant_A": 2.0, "nearest_vacancy_A": 4.7}, {"what": "anion vacancy", "bonded_sites": ["Hf", "Hf", "K"], "nearest_dopant_A": 2.0, "nearest_vacancy_A": 2.7}]}, "tetragonal (P4₂/nmc)": {"search": "PET-MAD relaxed 387 starts, of which 234 kept this phase, and r²SCAN+rVV10 refined 17.", "r²SCAN+rVV10": {"a_b_c_A": [5.112, 5.117, 5.157], "volume_per_cation_site_A3": 33.72, "by_element": {"K": {"coordination": 6.9, "bond_A": 2.568, "bader_charge_e": 0.81}, "Hf": {"coordination": 6.5, "bond_A": 2.126, "bader_charge_e": 2.72}, "Zr": {"coordination": 6.6, "bond_A": 2.146, "bader_charge_e": 2.69}, "O": {"coordination": 3.4, "bond_A": 2.143, "bader_charge_e": -1.36}}, "rms_shift_from_the_pure_phase_A": 0.37, "share_of_Hf_and_Zr_with_eight_bonds_of_those_that_vacancies_allow": 0.43}, "r²SCAN": {"a_b_c_A": [5.126, 5.13, 5.173]}, "PBEsol": {"a_b_c_A": [5.105, 5.11, 5.149]}, "LDA": {"a_b_c_A": [5.06, 5.066, 5.102]}, "gap_eV": {"r²SCAN+rVV10": 4.51, "r²SCAN": 4.53, "PBEsol": 4.02, "LDA": 4.02, "HSE06": 5.69}, "last_filled_and_first_empty_levels'_shifts_from_the_polar_phase_eV": {"HSE06": [-0.11, 0.52]}, "lowest_sites_found": [{"what": "anion vacancy", "bonded_sites": ["K", "Zr", "Zr", "Zr"], "nearest_dopant_A": 2.1, "nearest_vacancy_A": 3.3}, {"what": "anion vacancy", "bonded_sites": ["Hf", "Hf", "Hf", "K"], "nearest_dopant_A": 2.1, "nearest_vacancy_A": 3.3}, {"what": "anion vacancy", "bonded_sites": ["Hf", "Hf", "K", "Zr"], "nearest_dopant_A": 2.1, "nearest_vacancy_A": 3.3}]}, "non-polar orthorhombic (Pbcn)": {"search": "PET-MAD relaxed 515 starts, of which 26 kept this phase, and r²SCAN+rVV10 refined 3.", "not_found": "In r²SCAN+rVV10 it relaxed to a structure nearer to the tetragonal phase. It ended 0.49 Å rms from the pure tetragonal phase, with 13 atoms over 0.7 Å from its sites, and 25% of the way to the polar phase. That end lies at -6.6 meV per formula unit from the polar phase."}}, "r²SCAN+rVV10_structure_of_the_polar_phase": {"cell_A": [[10.538, 0.0, 0.0], [0.0, 10.053, 0.0], [0.0, 0.0, 10.236]], "fractional_positions": {"K": "0.9864 0.9628 0.9861; 0.2444 0.4734 0.2383", "Hf": "0.0228 0.0096 0.5051; 0.9849 0.2460 0.7558; 0.0211 0.5096 0.4990; 0.9918 0.7443 0.2570; 0.2674 0.2406 0.5104; 0.2707 0.7391 0.4930; 0.4998 0.2371 0.2640; 0.4862 0.2447 0.7552; 0.5119 0.5128 0.9993; 0.5142 0.5150 0.4956; 0.4818 0.7423 0.2524; 0.7366 0.0166 0.7506; 0.7707 0.2472 0.0025; 0.7714 0.2442 0.5050; 0.7488 0.7394 0.0124", "Zr": "0.9758 0.2228 0.2562; 0.0108 0.5374 0.9817; 0.9882 0.7396 0.7227; 0.2323 0.0187 0.2567; 0.2373 0.0081 0.7553; 0.2547 0.2432 0.9854; 0.2362 0.5133 0.7473; 0.2687 0.7469 0.0038; 0.5143 0.0175 0.0045; 0.5179 0.0090 0.5050; 0.4833 0.7461 0.7495; 0.7378 0.0080 0.2463; 0.7367 0.5092 0.2540; 0.7301 0.5105 0.7500; 0.7653 0.7448 0.4999", "O": "0.1454 0.2081 0.1508; 0.1193 0.1496 0.3871; 0.1334 0.1481 0.6306; 0.1234 0.1616 0.8727; 0.1787 0.4068 0.4696; 0.0603 0.4253 0.7006; 0.1825 0.4304 0.9549; 0.1133 0.6681 0.1120; 0.1155 0.6477 0.3779; 0.1355 0.6487 0.6179; 0.1156 0.6623 0.8620; 0.0662 0.9282 0.2247; 0.1938 0.9180 0.4464; 0.0647 0.9173 0.6907; 0.2052 0.9131 0.9276; 0.3829 0.1380 0.1283; 0.3728 0.1101 0.3779; 0.3894 0.1116 0.6290; 0.3714 0.1086 0.8762; 0.4274 0.3468 0.4237; 0.3157 0.3386 0.6936; 0.4270 0.3478 0.9323; 0.3952 0.6241 0.1156; 0.3802 0.6147 0.3780; 0.3820 0.6046 0.6236; 0.3657 0.6118 0.8723; 0.3214 0.8549 0.1820; 0.4374 0.8466 0.4297; 0.3205 0.8418 0.6765; 0.4484 0.8465 0.9293; 0.6352 0.1513 0.1298; 0.6249 0.1446 0.3799; 0.6370 0.1525 0.6289; 0.6138 0.1472 0.8803; 0.5523 0.4095 0.1799; 0.6785 0.4064 0.4267; 0.5665 0.4144 0.6813; 0.6831 0.4159 0.9318; 0.6325 0.6413 0.1314; 0.6211 0.6477 0.3757; 0.6319 0.6478 0.6262; 0.6154 0.6475 0.8788; 0.5732 0.9103 0.1769; 0.6873 0.9122 0.4295; 0.5711 0.9150 0.6827; 0.7063 0.9166 0.9339; 0.8720 0.1127 0.1308; 0.8714 0.1006 0.3804; 0.8870 0.1105 0.6246; 0.8549 0.1320 0.8650; 0.8333 0.3510 0.1784; 0.9311 0.3457 0.4216; 0.8178 0.3478 0.6745; 0.9300 0.3605 0.9292; 0.8795 0.6044 0.1210; 0.8676 0.6101 0.3710; 0.8796 0.6025 0.6208; 0.8704 0.6527 0.8751; 0.8258 0.8413 0.1741; 0.9393 0.8357 0.4495; 0.8194 0.8467 0.6847"}}, "notes_on_the_results": {"doubts": ["Of two searches for the stress-free polar phase, before any neutral vacancy was added, the less distorted cell was kept, which lay 10% of the way to another phase or variant. The other, at 27%, was 7 meV per formula unit lower in r²SCAN+rVV10.", "The cell that is listed as tetragonal is so only on average. It has distorted with the cell's own period, and only 43% of the Hf and Zr that could have eight bonds keep them. An undistorted tetragonal phase would lie higher."]}, "run_times": ["one phase's search with PET-MAD, and its r²SCAN+rVV10 relaxations in our DFT code, 20 runs (93 atoms): 807 to 10,403 s each on 8 vCPUs (AMD EPYC, AMD EPYC 9755, Intel Xeon).", "tighter r²SCAN+rVV10 relaxations of the phases in our DFT code, 11 runs (93 atoms): 57 to 226 s each on 8 vCPUs (AMD EPYC 9755, Intel Xeon 6975P-C).", "r²SCAN+rVV10 single points in our DFT code, with a search for lower electronic states and Bader charges (93 atoms): 1,187 s on 8 vCPUs (AMD EPYC 9755).", "the phases, bands and saddle relaxed again in r²SCAN, in our DFT code, with steps from PET-MAD (93 atoms): 192 s on 8 vCPUs (AMD EPYC 9755).", "tighter r²SCAN relaxations of the phases in our DFT code (93 atoms): 695 s on 8 vCPUs (AMD EPYC 9755).", "r²SCAN single points in our DFT code, with a search for lower electronic states (93 atoms): 885 s on 8 vCPUs (AMD EPYC 9755).", "the phases, bands and saddle relaxed again in PBEsol, in our DFT code, with steps from PET-MAD (93 atoms): 136 s on 8 vCPUs (AMD EPYC 9755).", "tighter PBEsol relaxations of the phases in our DFT code (93 atoms): 267 s on 8 vCPUs (AMD EPYC 9755).", "PBEsol single points in our DFT code, with a search for lower electronic states (93 atoms): 102 s on 8 vCPUs (AMD EPYC 9755).", "the phases, bands and saddle relaxed again in LDA, in our DFT code, with steps from PET-MAD (93 atoms): 244 s on 8 vCPUs (AMD EPYC 9755).", "tighter LDA relaxations of the phases in our DFT code (93 atoms): 194 s on 8 vCPUs (AMD EPYC 9755).", "LDA single points in our DFT code, with a search for lower electronic states (93 atoms): 88 s on 8 vCPUs (AMD EPYC 9755).", "HSE06 single points in our DFT code, with a search for lower electronic states (93 atoms): 44 s on one H100.", "r²SCAN+rVV10 single points in our DFT code, with a search for lower electronic states (93 atoms): 207 s on 8 vCPUs (AMD EPYC 9755)."]}